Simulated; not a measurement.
{"formula": "Bi2O2S", "space_group": "Pnnm", "property": "spin–orbit splittings at the band edges", "method": {"name": "r²SCAN with spin–orbit coupling", "program": "dft", "known_error": "In our tests on 11 semiconductors with no atom heavier than tellurium, r²SCAN's split-off energies were typically 5% under the measured ones (in Carrier and Wei, arXiv:cond-mat/0403409), while its gaps are usually too narrow, and its spin splittings have had only one test against measurement (Sakano et al., arXiv:1205.3005)."}, "notes": ["The bands, and so the gap, were made self-consistent with spin–orbit coupling, with no atom moved.", "The crystal has an inversion, which with time reversal keeps every level twofold, so no band's spins are split.", "Coordinates of k are in the reciprocal axes of the conventional cell.", "The remaining notes are on the crystal's structure and ground state.", "Without spin–orbit coupling, the gap in r²SCAN of a compound of Pb, Bi or Po can be far wider than the real one, as it is in PbTe and Bi₂Te₃.", "With spin–orbit coupling a gap in r²SCAN is usually too narrow, so it needn't be nearer the real one than the gap without."], "structure": {"cell": {"a": 3.92, "b": 11.965, "c": 3.849}, "sites": [["Bi", "4g", 0.1111, 0.3556, 0], ["O", "4g", 0.4232, 0.7486, 0], ["S", "2a", 0, 0, 0]], "relaxed_in": "r²SCAN", "starting_structure": "a calculated one from the Materials Project"}, "values": {"r²SCAN_gap_without_the_coupling_eV": 1.23, "r²SCAN_gap_with_the_coupling_eV": 0.93, "valence_top_at": "zone-boundary point k = (0.5, 0.5, 0)", "conduction_bottom_at": "Γ", "valence_spin_splitting_meV": 0, "valence_spin_splitting_coefficient_α_eV_Å": 0, "conduction_spin_splitting_meV": 0, "conduction_spin_splitting_coefficient_α_eV_Å": 0}, "ground_state": {"method": "r²SCAN", "program": "dft", "energy_above_hull_meV_per_atom": 0, "magnetic_order": "none"}, "notes_on_the_results": {"notes": ["Without the coupling, neither edge is a threefold level that lies clear of the other bands, so no split-off energy is given."]}, "run_times": {"this_property": ["r²SCAN+SOC single point with band energies (10 atoms, 50 k-points, with a search for the band edges): 97 s on 16 vCPUs (AMD EPYC)."]}}